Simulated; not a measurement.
{"formula": "Y2MnGe3", "space_group": "Pmm2", "property": "relaxed structure and formation energy", "method": {"name": "r²SCAN", "program": "dft", "known_error": "On magnetic metals in our tests, it missed measured formation enthalpies by 0.08 eV per atom and volumes by 2% on average. Its competing phases and elements may have used any of our builds. Put on one zero, their energies agreed within 0.13 meV per atom in nine of ten, but about one magnetic run in fifty ended in another state."}, "notes": ["A learned potential took the relaxation's first steps, and DFT finished it. No distortion of lower symmetry was looked for, except any that an order of spins or orbitals brings, so the crystal may be unstable against one.", "The hull is built from a list of measured and predicted phases of these elements, in the same method. Most of those were relaxed by a learned potential and then loosely by DFT, which in a few left the potential's cell as it was.", "In our tests the cohesive energies of 22 transition metals missed by 0.4 eV per atom on average, and a compound carries its elements' errors in proportion.", "The states at the Fermi level are averaged over about 0.1 eV.", "A label such as Y1 counts that element's sites, in the structure's order.", "The formation energy is relative to hcp Y (ferromagnetic in r²SCAN, unlike the real metal; the moments lower that metal by about 40 meV per Y atom), antiferromagnetic δ-Mn (lower in r²SCAN than its usual form) and diamond Ge.", "Our list of phases has no other structure of this formula, so none was compared.", "r²SCAN can give a metal moments that are too large, or that the real one lacks, and can choose the wrong order."], "caution": "Some of these results are doubtful; see the notes after them.", "structure": {"cell": {"a": 4.029, "b": 4.289, "c": 7.249}, "sites": [["Y", "1a", 0, 0, 0], ["Y", "1b", 0, 0.5, 0.5107], ["Mn", "1c", 0.5, 0, 0.3345], ["Ge", "1c", 0.5, 0, 0.6664], ["Ge", "1d", 0.5, 0.5, 0.1806], ["Ge", "1d", 0.5, 0.5, 0.8414]], "relaxed_in": "r²SCAN", "before_relaxation": {"source": "a guess, made by putting other elements into a known structure and scaling its cell", "space_group": "Pmm2", "cell": {"a": 4.114, "b": 4.263, "c": 7.149}, "sites": [["Y", "1a", 0, 0, 0], ["Y", "1b", 0, 0.5, 0.4933], ["Mn", "1c", 0.5, 0, 0.3172], ["Ge", "1c", 0.5, 0, 0.6413], ["Ge", "1d", 0.5, 0.5, 0.1847], ["Ge", "1d", 0.5, 0.5, 0.8328]]}}, "values": {"formation_energy_eV_per_atom": -0.619, "energy_above_hull_meV_per_atom": 133, "cohesive_energy_eV_per_atom": 4.47, "band_gap_eV": 0.0, "states_at_fermi_level_per_eV_per_atom": 0.47, "unenhanced_sommerfeld_coefficient_mJ_per_K2_per_mol_of_atoms": 1.12, "density_g_per_cm3": 5.97, "volume_Å3_per_atom": 20.88, "magnetic_order": "ferromagnetic", "kind_of_order_is_decided_in_this_method": false, "net_moment_μB_per_formula_unit": 3.53, "dimensions_of_bonding": 3, "is_polar": true, "nearest_neighbours_Å": {"Mn–Ge": 2.41, "Ge–Ge": 2.46, "Y–Ge": 3.13}, "neighbours": {"Y1": "10 Ge (2 at 3.15, 4 at 3.16 and 4 at 3.22 Å) and 2 Mn at 3.15 Å", "Y2": "8 Ge (4 at 3.13 and 4 at 3.15 Å) and 4 Mn at 3.21 Å", "Mn": "3 Ge (1 at 2.41 and 2 at 2.42 Å) and 6 Y (2 at 3.15 and 4 at 3.21 Å)", "Ge1": "1 Mn at 2.41 Å, 2 Ge at 2.49 Å and 6 Y at 3.15 Å", "Ge2": "2 Mn at 2.42 Å, 1 Ge at 2.46 Å and 6 Y (2 at 3.13 and 4 at 3.22 Å)", "Ge3": "3 Ge (1 at 2.46 and 2 at 2.49 Å) and 6 Y (2 at 3.13 and 4 at 3.16 Å)"}, "lowest_mixture_of_other_formulas": [{"formula": "Y2Ge3", "space_group": "Fmmm", "share_of_atoms": 0.417, "formation_energy_eV_per_atom": -0.826, "structure_is_from": "our own calculations"}, {"formula": "YMn2Ge2", "space_group": "I4/mmm", "share_of_atoms": 0.417, "formation_energy_eV_per_atom": -0.588, "structure_is_from": "the Materials Project"}, {"formula": "YGe", "space_group": "Cmcm", "share_of_atoms": 0.167, "formation_energy_eV_per_atom": -0.977, "structure_is_from": "the Materials Project"}], "energy_above_that_mixture_meV_per_atom": 133}, "notes_on_the_results": {"notes": ["The magnetic order is undecided, since the lowest states are too close to rank with confidence."]}, "run_times": {"relaxation_and_ground_state": ["The learned potential PET-OMat, first guess at the structure, which DFT may not use (6 atoms): 8 s on 4 vCPUs (Intel Xeon).", "r²SCAN single point, 14 runs (spin-polarised): from 12 s (6 atoms, 72 k-points) to 37 s (6 atoms, 720 k-points) on 4 vCPUs (AMD EPYC), summing to 6.0 min.", "r²SCAN single point, 2 runs (spin-polarised): 22 s (12 atoms, 336 k-points) and 25 s (24 atoms, 60 k-points, light settings) on 16 vCPUs (AMD EPYC).", "r²SCAN relaxation, 3 runs (spin-polarised): from 15 s (6 atoms, 320 k-points, 5 steps) to 23 s (12 atoms, 160 k-points, 4 steps) on 16 vCPUs (AMD EPYC), summing to 60 s.", "r²SCAN single point with band energies (6 atoms, 672 k-points, bands at 296 k-points, spin-polarised): 22 s on 16 vCPUs (AMD EPYC).", "Together these used 59 vCPU-minutes."]}}